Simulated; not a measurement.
{"material": "amorphous Ti₅₁La₃₀Ba₁₂Zr₇ oxide", "family": "optical oxide films and glasses", "design": {"base": "Ti", "second": "Zr", "second_percent": 7, "third": "La", "third_percent": 30, "fourth": "Ba", "fourth_percent": 12}, "nominal_atomic_percent": {"Ba": 4.4, "La": 10.99, "O": 63.37, "Ti": 18.68, "Zr": 2.56}, "method": "The learned potential PET-MAD-S 1.6 cooled 6 melts of about 99 atoms (starting temperature 3600 to 4000 K) at 80 to 88 K/ps, with its pressure corrected to DFT's, to 45% of their starting temperature, and then to 300 K in a few ps. r²SCAN+rVV10 then relaxed each glass's atoms and volume at 0 K. Springs kept the hot anions from pairing. So fast a quench leaves more disorder than a real glass has, and the composition may really crystallise or unmix. VASP then calculated the cells in r²SCAN+rVV10 at one k-point, without spin. A cell counts as relaxed if no force is over 0.15 eV/Å. A learned potential proposes how the ions follow a strain or a field, and directions in which it slides are pinned. That can leave one cell's modulus a fifth too high. The moduli are Voigt's averages, an upper bound. Neighbours are counted within 1.32 times the cation's usual distance to its three nearest anions, and their means are over the cations. The mean bond length averages each kind of bond's median. The formation energy is from the elements' crystals and molecules, whose runs had their own cutoff and k-meshes, with no correction. The electrons' responses are plain r²SCAN's. The spectrum is of independent electrons on a finer mesh, with the empty bands raised by HSE06's shift. Tauc's line is fitted where α is 30,000 to 200,000 per cm, and no gap is given where it ends well below the cells' lowest transitions. The index is at 633 nm, from ε∞ in a finite field, with that spectrum's dispersion.", "check_against_measurements": {"summary": "Against measurements on dense films and bulk glasses of oxides and oxynitrides, this method's mean error, and its root-mean-square error in a change, were: density 1% low and 5% (45 cases); Young's modulus 18% low and 21% (29 cases); index 1% high and 3% (34 cases); dielectric constant κ 3% low and 37% (76 cases); Tauc gap 13% low and 23% (31 cases, and 1 with no value). Over amorphous materials of all sorts, they were 1% high and 2% for 50 bond lengths, and 1% high and 13% for 53 coordination numbers. No formation energy or thermal conductivity was compared.", "properties": {"density": {"bar": "met", "least_change_taken_as_resolved": "12%"}, "Young's modulus": {"bar": "missed, with an error in a change of 21% (23% among films), against a bar of 11% and 64% for predicting no change", "least_change_taken_as_resolved": "26%"}, "refractive index": {"bar": "missed, with an error in a change of 4.1% among films, against a bar of 3.5% and 19% for predicting no change", "least_change_taken_as_resolved": "7%"}, "dielectric constant κ": {"bar": "missed, with an error in a change of 37% (45% among films), against a bar of 15% and 90% for predicting no change", "least_change_taken_as_resolved": "57%"}, "Tauc gap": {"bar": "missed, with an error in a change of 23%, against a bar of 9% and 39% for predicting no change", "least_change_taken_as_resolved": "26%"}, "mean bond length": {"bar": "missed, with an error in a change of 2.7% among films, against a bar of 2% and 22% for predicting no change", "least_change_taken_as_resolved": "4%"}, "mean coordination number": {"bar": "missed, with an error in a change of 13% (15% among films), against a bar of 10% and 69% for predicting no change", "least_change_taken_as_resolved": "17%"}}}, "known_limit": "In the comparison with measurements, five of nine films with much La or Zr had a calculated κ of 1.6 to 1.8 times the measured one, though two of LaLuO₃ had a third too little. So a rise in κ that comes from adding either may not be real.", "density_g_per_cm3": {"mean": 5.056, "standard_error": 0.043, "cells": 6}, "youngs_modulus_gpa": {"mean": 90.958, "standard_error": 4.954, "cells": 6}, "refractive_index": {"mean": 2.129, "standard_error": 0.018, "cells": 4}, "static_dielectric_constant": {"mean": 22.171, "standard_error": 0.815, "cells": 4}, "tauc_gap_ev": {"mean": 4.51, "standard_error": 0.055, "cells": 4}, "mean_coordination": {"mean": 6.372, "standard_error": 0.069, "cells": 6}, "mean_bond_length_angstrom": {"mean": 2.283, "standard_error": 0.004, "cells": 6}, "formation_energy_ev_per_atom": {"mean": -3.534, "standard_error": 0.005, "cells": 6}, "reuss_lower_bound_on_youngs_modulus_gpa": 84.427, "neighbours": {"Ba": {"O": {"number": 8.731, "median_distance_angstrom": 2.808}}, "La": {"O": {"number": 7.545, "median_distance_angstrom": 2.508}}, "O": {"Ba": {"number": 0.602, "median_distance_angstrom": 2.808}, "La": {"number": 1.321, "median_distance_angstrom": 2.508}, "Ti": {"number": 1.517, "median_distance_angstrom": 1.908}, "Zr": {"number": 0.244, "median_distance_angstrom": 2.107}}, "Ti": {"O": {"number": 5.153, "median_distance_angstrom": 1.908}}, "Zr": {"O": {"number": 6.133, "median_distance_angstrom": 2.107}}}, "spectrum": {"note": "Near and below the gap it includes the defect states that so fast a quench leaves.", "photon_energy_ev": [3.5, 4.0, 4.5, 5.0, 5.5, 6.0, 6.5, 7.0, 7.5], "epsilon_2": [0.0, 0.0, 0.042, 0.622, 2.295, 3.802, 4.443, 4.747, 5.06]}, "notes_on_the_results": {"remarks": ["HSE06's highest filled and lowest empty levels at Γ, which may be a defect's, lie 4.26, 4.63, 4.40, 4.37 eV apart in the cells. It puts the six levels on each side of the gap 1.18 eV further apart, on average, than r²SCAN does.", "Tauc's line is fitted to the cells' mean r²SCAN spectrum of independent electrons, raised by that much, where α is 30,000 to 200,000 cm⁻¹. α first reaches 10,000 cm⁻¹ at 4.65 eV and 100,000 cm⁻¹ at 5.15 eV.", "The cells' own indices are 2.127, 2.082, 2.134, 2.170, and those cells' mean density is 5.039 g/cm³."]}, "run_times": ["melt and quench on the learned potential PET-MAD-S 1.6 (with VASP's single points, to correct its pressure), 6 runs (96 to 103 atoms): 9,523 to 15,510 s each on 4 vCPUs (AMD EPYC).", "r²SCAN+rVV10 relaxation in VASP, 6 runs (96 to 103 atoms): 526 to 1,473 s each on 16 vCPUs (AMD EPYC).", "r²SCAN response to a field in VASP, 4 runs (96 to 103 atoms): 4,041 to 6,539 s each on 16 vCPUs (AMD EPYC).", "r²SCAN+rVV10 force constants in VASP, 4 runs (96 to 103 atoms): 996 to 2,277 s each on 16 vCPUs (AMD EPYC).", "r²SCAN+rVV10 elastic constants in VASP, 6 runs (96 to 103 atoms): 1,948 to 4,808 s each on 16 vCPUs (AMD EPYC).", "HSE06 levels in VASP, 4 runs (96 to 103 atoms): 458 to 604 s each on 16 vCPUs (AMD EPYC, Intel Xeon).", "r²SCAN optical spectrum in VASP, 4 runs (96 to 103 atoms): 1,034 to 2,429 s each on 16 vCPUs (AMD EPYC, Intel Xeon).", "r²SCAN response to a field in VASP (again, by damped steps, as the Born charges had missed their sum rule) (101 atoms): 6,771 s on 16 vCPUs (AMD EPYC)."]}